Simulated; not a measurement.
{"formula": "C16H22O2", "space_group": "P-1", "property": "band gap under pressure", "method": {"name": "r²SCAN+rVV10, from cells of slightly less and more volume with the shape and atoms relaxed, at 0 K", "program": "dft", "known_error": "In our tests of r²SCAN on nine mostly stiff crystals without moments, the gap's dE/d ln V was on average 1.0 eV from the measured one and its dE/dP 7 meV per GPa, though a soft crystal's error per GPa can be many times that."}, "notes": ["Its molecules, chains or layers are only weakly bound to one another, so the modulus, and any slope per GPa, is rough.", "The remaining notes are on the crystal's structure and ground state.", "In a crystal of molecules, the gap in r²SCAN+rVV10 was typically 35 to 45% narrower than by G₀W₀ in our tests."], "structure": {"cell": {"a": 7.568, "b": 8.437, "c": 10.444, "alpha": 86.79, "beta": 85.58, "gamma": 82.63}, "sites": [["C", "2i", 0.0012, 0.2469, 0.3135], ["C", "2i", 0.0285, 0.1325, 0.4289], ["C", "2i", 0.0913, 0.9678, 0.6057], ["C", "2i", 0.1263, 0.109, 0.5376], ["C", "2i", 0.1417, 0.8607, 0.7239], ["C", "2i", 0.1515, 0.5899, 0.0971], ["C", "2i", 0.2454, 0.2243, 0.5759], ["C", "2i", 0.2649, 0.7237, 0.1336], ["C", "2i", 0.2833, 0.7338, 0.277], ["C", "2i", 0.2985, 0.2269, 0.96], ["C", "2i", 0.329, 0.7709, 0.72], ["C", "2i", 0.3258, 0.5049, 0.0395], ["C", "2i", 0.3604, 0.5791, 0.3447], ["C", "2i", 0.3977, 0.3643, 0.9805], ["C", "2i", 0.4225, 0.6307, 0.0586], ["C", "2i", 0.4768, 0.8749, 0.7282], ["H", "2i", -0.0086, 1.0001, 0.8495], ["H", "2i", 0.0515, 0.6288, 0.6675], ["H", "2i", 0.058, 0.6357, 0.0252], ["H", "2i", 0.1156, 0.2459, 0.2429], ["H", "2i", 0.0791, 0.5301, 0.1764], ["H", "2i", 0.176, 0.3464, 0.5734], ["H", "2i", 0.151, 0.7758, 0.3211], ["H", "2i", 0.1869, 0.8839, -0.0035], ["H", "2i", 0.1977, 0.2095, 0.0382], ["H", "2i", 0.2884, 0.1948, 0.6725], ["H", "2i", 0.2286, 0.2447, 0.8715], ["H", "2i", 0.2856, 0.48, 0.3296], ["H", "2i", 0.3326, 0.6801, 0.7995], ["H", "2i", 0.3649, 0.2255, 0.5101], ["H", "2i", 0.35, 0.7065, 0.6309], ["H", "2i", 0.367, 0.8281, 0.2882], ["H", "2i", 0.3892, 0.116, 0.9532], ["H", "2i", 0.357, 0.5929, 0.4482], ["H", "2i", 0.4574, 0.9428, 0.8151], ["H", "2i", 0.3939, 0.1987, 0.2694], ["H", "2i", 0.4838, 0.9594, 0.6453], ["H", "2i", 0.4989, 0.5443, 0.3101], ["O", "2i", 0.1074, 0.9322, 0.8442], ["O", "2i", 0.207, 0.8824, 0.0884]], "relaxed_in": "r²SCAN+rVV10", "starting_structure": "a measured one from the Crystallography Open Database"}, "values": {"gap_slope_with_pressure_meV_per_GPa": -152, "gap_slope_with_log_volume_eV": 1.56, "least_direct_gap_slope_with_log_volume_eV": 1.5, "hydrostatic_bulk_modulus_GPa": 10.3}, "ground_state": {"method": "r²SCAN+rVV10", "program": "dft", "energy_above_hull_meV_per_atom": 155, "band_gap_eV": 4.38, "magnetic_order": "none"}, "notes_on_the_results": {"notes": ["With 2% less and more volume (steps of 0.02 in ln V), and the shape and atoms relaxed, the pressure changes by +0.23 and −0.18 GPa, which is a bulk modulus of 10.3 GPa. Each 1% of volume changes a by 0.53%, b by 0.15% and c by 0.36%, and the angles too.", "The r²SCAN+rVV10 gap changes by −31 meV when squeezed and by +31 meV when stretched, so dE/d ln V is 1.56 eV and dE/dP is −152.2 meV per GPa.", "The least direct gap changes by −31 meV when squeezed and by +29 meV when stretched, so its dE/d ln V is 1.50 eV and its dE/dP is −146.1 meV per GPa.", "The remaining notes are on the crystal's structure and ground state.", "Its volume ends 6% smaller than in the measured structure from which it began. The calculation leaves out thermal and zero-point expansion."]}, "run_times": {"this_property": ["r²SCAN+rVV10 relaxation in a fixed cell, 11 runs (80 atoms, 60 k-points): from 39 s (1 step) to 4.4 min (10 steps) on 16 vCPUs (Intel Xeon), summing to 28 min.", "r²SCAN+rVV10 single point with band energies, 3 runs (80 atoms, 18 k-points): from 22 s to 33 s (both of those: bands at 38 k-points) on 16 vCPUs (Intel Xeon), summing to 85 s.", "Together these used 7.8 vCPU-hours."]}}